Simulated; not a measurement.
{"formula": "CsPbF3", "space_group": "Pm-3m", "property": "elastic stiffness", "method": {"name": "r²SCAN, from the stresses under strains of about 1% with the atoms relaxed, at 0 K", "program": "dft", "known_error": "In our tests of r²SCAN on semiconductors and insulators without moments, the bulk modulus was typically 6% from the measured one (167 crystals), and the shear modulus 4%, mostly too high (57)."}, "notes": ["The constants are the independent ones, in Voigt's notation.", "The first three moduli are a polycrystal's, as Hill's means of Reuss's and Voigt's bounds, and they give the sound speeds and the Debye temperature. The hydrostatic bulk modulus is a single crystal's, in the limit of zero pressure. The minimum conductivity is Cahill's estimate of what vibrations alone would carry in the same solid fully disordered, at high temperature, and isn't the crystal's.", "An elastically stable crystal can still have unstable vibrations.", "The values leave out spin–orbit coupling.", "The remaining notes are on the crystal's structure and ground state.", "A real form can lie above another if it is made at high pressure or temperature. DFT can also misrank two forms, as r²SCAN puts rutile above anatase, and hcp Co above bcc.", "Without spin–orbit coupling, the gap in r²SCAN of a halide of Tl or Pb is typically about 10% too narrow.", "With spin–orbit coupling a gap in r²SCAN is usually too narrow, so it needn't be nearer the real one than the gap without."], "caution": "Some of these results are doubtful; see the notes after them.", "structure": {"cell": {"a": 4.832}, "sites": [["Cs", "1a", 0, 0, 0], ["Pb", "1b", 0.5, 0.5, 0.5], ["F", "3c", 0, 0.5, 0.5]], "relaxed_in": "r²SCAN", "starting_structure": "a measured one from the Crystallography Open Database"}, "values": {"bulk_modulus_GPa": 45.9, "shear_modulus_GPa": 18.0, "young_modulus_GPa": 47.7, "poisson_ratio": 0.33, "elastically_stable": true, "elastic_constants_GPa": {"C11": 95.6, "C12": 21.1, "C44": 10.5}, "density_g_per_cm3": 5.84, "hydrostatic_bulk_modulus_GPa": 45.9, "bulk_modulus_bounds_GPa": [45.9, 45.9], "shear_modulus_bounds_GPa": [14.8, 21.2], "universal_anisotropy_index": 2.2, "bulk_over_shear_modulus": 2.55, "young_moduli_along_x_y_z_GPa": [88.0, 88.0, 88.0], "linear_compressibilities_along_x_y_z_per_TPa": [7.26, 7.26, 7.26], "longitudinal_sound_speed_km_per_s": 3.46, "transverse_sound_speed_km_per_s": 1.75, "mean_sound_speed_km_per_s": 1.97, "debye_temperature_K": 207, "minimum_lattice_thermal_conductivity_W_per_m_K": 0.49}, "measured": ["Measured: density 6 g/cm³."], "ground_state": {"method": "r²SCAN", "program": "dft", "energy_above_hull_meV_per_atom": 13, "magnetic_order": "none"}, "notes_on_the_results": {"notes": ["The crystal is so anisotropic that its polycrystal's shear modulus, and what follows from that, is only a rough guide.", "The remaining notes are on the crystal's structure and ground state.", "The crystal lies 13 meV per atom above another structure of this formula, one built by analogy with a form of CsSnF₃, in space group Pnma."]}, "run_times": {"this_property": ["r²SCAN relaxation in a fixed cell for the elastic constants, 2 runs (5 atoms, 256 k-points, 1 step): 8 to 10 s each on 4 vCPUs (AMD EPYC)."]}}